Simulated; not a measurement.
{"formula": "BaMnIn2I6", "space_group": "R3", "property": "electric field gradients and quadrupole couplings", "method": {"name": "r²SCAN+U+rVV10 (U = 1.7 eV on Mn)", "program": "dft", "known_error": "In our tests on 74 crystals, none a known magnet or with a U, 83 quadrupole couplings lay typically 10% from the measured ones, but small ones can be far off, and in four salts with nearly degenerate d orbitals Fe's Mössbauer splittings were mostly 1.6 to 3 times too large."}, "notes": ["The gradients are for atoms at rest. Vzz is the tensor's principal value of largest size. A coupling is the size of eQVzz/h, for the isotope's tabulated quadrupole moment Q (Stone, IAEA, INDC(NDS)-0833, 2021). A site's number counts its element's sites in the structure's order.", "Spin–orbit coupling is left out, which can move the gradients at and beside In and I. In our tests it moved some heavy elements' by next to nothing, and Bi's in Bi₂Se₃ by over half.", "The gradients are those of the magnetic state, whose order, uneven filling of the orbitals or slight distortion can give a site a gradient or an asymmetry that the structure's symmetry forbids. Where it makes a site's atoms differ, the largest is given. An NQR line leaves out the hyperfine field of that order, which would split it.", "The remaining notes are on the crystal's structure and ground state.", "In our tests on five chlorides and bromides, the gap in r²SCAN with a U was up to 1.5 eV too narrow.", "r²SCAN+U+rVV10 can choose the wrong magnetic order, or give one to a crystal that really has none."], "caution": "Some of these results are doubtful; see the notes after them.", "structure": {"cell": {"a": 8.497, "c": 20.708}, "sites": [["Ba", "3a", 0, 0, 0], ["Mn", "3a", 0, 0, 0.4953], ["In", "3a", 0, 0, 0.2868], ["In", "3a", 0, 0, 0.7959], ["I", "9b", 0.0248, 0.4045, 0.237], ["I", "9b", 0.0687, 0.687, 0.0752]], "relaxed_in": "r²SCAN+U+rVV10 (U = 1.7 eV on Mn)", "starting_structure": "a calculated one from the Alexandria database"}, "values": {"sites": {"Ba": {"Vzz_1e21_V_per_m2": 3.49, "asymmetry": 0.0, "isotope": "137Ba", "quadrupole_coupling_size_MHz": 19.9, "highest_NQR_line_MHz": 9.95}, "Mn": {"Vzz_1e21_V_per_m2": 0.135, "asymmetry": 0.0, "isotope": "55Mn", "quadrupole_coupling_size_MHz": 1.08, "highest_NQR_line_MHz": 0.323}, "In1": {"Vzz_1e21_V_per_m2": 0.51, "asymmetry": 0.01, "isotope": "115In", "quadrupole_coupling_size_MHz": 9.57, "highest_NQR_line_MHz": 1.6}, "In2": {"Vzz_1e21_V_per_m2": 1.96, "asymmetry": 0.0, "isotope": "115In", "quadrupole_coupling_size_MHz": 36.6, "highest_NQR_line_MHz": 6.11}, "I1": {"Vzz_1e21_V_per_m2": 18.5, "asymmetry": 0.59, "Vzz_axis": "towards a neighbouring Mn", "isotope": "127I", "quadrupole_coupling_size_MHz": 307, "highest_NQR_line_MHz": 87.0}, "I2": {"Vzz_1e21_V_per_m2": -12.4, "asymmetry": 0.96, "Vzz_axis": "at 84° to its shortest bond (to Mn)", "isotope": "127I", "quadrupole_coupling_size_MHz": 205, "highest_NQR_line_MHz": 54.7}}}, "ground_state": {"method": "r²SCAN+U+rVV10", "program": "dft", "energy_above_hull_meV_per_atom": 105, "magnetic_order": "antiferromagnetic", "kind_of_order_is_decided_in_this_method": false}, "notes_on_the_results": {"notes": ["By Löwdin's projections, I1's p orbital along the axis of Vzz holds 1.75 electrons, and the two across it 1.83 each on average; I2's p orbital along the axis of Vzz holds 1.85 electrons, and the two across it 1.77 each on average. These counts move charge from anions to cations, so they compare only between sites with like neighbours, and to about 0.03 electron. In our tests an imbalance of under 0.2 electron followed the gradient poorly.", "Where the asymmetry is near 1, Vzz's sign and axis say little.", "The remaining notes are on the crystal's structure and ground state.", "The magnetic order is undecided, since the lowest states are too close to rank with confidence. The spins lie 8.5 Å or more apart and hardly couple, so they would be paramagnetic at all but the lowest temperatures.", "The gap depends on the order: in r²SCAN+U+rVV10 and on the same k-points, another state, with a net moment of 5.0 μB per formula unit, has a gap that is 0.06 eV narrower."]}, "run_times": {"this_property": ["r²SCAN+U+rVV10 single point with electric field gradients (20 atoms, 64 k-points, spin-polarised): 3.5 min on 16 vCPUs (Intel Xeon).", "r²SCAN+U+rVV10 single point (20 atoms, 64 k-points, spin-polarised): 5.0 min on 16 vCPUs (Intel Xeon).", "Together these used 2.3 vCPU-hours."]}}